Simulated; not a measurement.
{"formula": "Rb3Ag2CrF9", "space_group": "P-3m1", "property": "plasma frequency and Fermi velocity", "method": {"name": "r²SCAN+U (U = 1 eV on Cr)", "program": "The DFT code and BoltzTraP2 26.3.1", "known_error": "In our tests on 28 metals, its plasma frequencies missed the measured ones by 13% in the median and were mostly too high, most of all in the magnets Fe and FeSn, at 1.7 and 2.6 times the measured."}, "notes": ["BoltzTraP2 interpolated the bands from 238 irreducible k-points. The sums over the Fermi surface are at 300 K, without spin–orbit coupling. The plasma frequency is Drude's, unscreened. All electrons are taken to have one mean free path λ, which isn't calculated. Correlations that make electrons heavier are left out.", "These figures depend on the U, and this method can leave a real Mott insulator metallic.", "These are the figures of the magnetic order that is given, and can change much with that order.", "The remaining notes are on the crystal's structure and ground state.", "r²SCAN+U can choose the wrong magnetic order, or give one to a crystal that really has none."], "caution": "The crystal's structure or ground state is in some doubt; see the notes after the results.", "values": {"plasma_frequency_eV": 0.57, "rms_fermi_velocity_1e5_m_per_s": 1.03, "resistivity_times_mean_free_path_1e-16_ohm_m2": 180, "lowest_plasma_frequency_eV": 0.36, "highest_plasma_frequency_eV": 0.66, "resistivity_times_mean_free_path_along_best_axis_1e-16_ohm_m2": 148, "resistivity_times_mean_free_path_along_worst_axis_1e-16_ohm_m2": 309, "spin_polarisation_of_current_percent": -100}, "structure": {"cell": {"a": 6.102, "c": 7.501}, "sites": [["Rb", "1a", 0, 0, 0], ["Rb", "2d", "1/3", "2/3", 0.3168], ["Ag", "2d", "1/3", "2/3", 0.8216], ["Cr", "1b", 0, 0, 0.5], ["F", "3e", 0.5, 0, 0], ["F", "6i", 0.149, 0.851, 0.6465]], "relaxed_in": "r²SCAN+U (U = 1 eV on Cr)", "starting_structure": "a calculated one from the Alexandria database"}, "ground_state": {"method": "r²SCAN+U", "program": "dft", "energy_above_hull_meV_per_atom": 17, "magnetic_order": "ferromagnetic"}, "notes_on_the_results": {"notes": ["The plasma frequency is 0.66 eV in the ab plane and 0.36 along c, with a root mean square of 0.57.", "The resistivity times λ is 148 × 10⁻¹⁶ Ω m² in the ab plane and 309 along c, with a harmonic mean of 180.", "The mean plasma frequency is 0.00 eV for the majority spin and 0.57 eV for the minority spin, which add in squares. In these sums the two spins have 0.00 and 0.19 states per eV and atom. With one relaxation time, the current's spin polarisation is 100%, in favour of the minority spin.", "The remaining notes are on the crystal's structure and ground state.", "The Cr ions lie on a symmetry axis and, by a rough count from the net moment, may have their d level partly filled. Uniform strains that split it led to no clearly lower state, but no run started from a Jahn–Teller distortion that alternates from ion to ion. So r²SCAN+U could have missed a gap that needs such a distortion, or an order of the orbitals or charges.", "The ground state's Fermi level lies about 0.2 eV below a gap of about 2.8 eV, with 1 hole between them for every 15 atoms.", "The crystal comes out as a metal with its U, which suits insulators: a U favours moments, and an order of charges or orbitals that would open a gap can be missed."]}, "run_times": {"this_property": ["r²SCAN+U single point with band energies, 5 runs (15 atoms, 486 k-points, spin-polarised): from 38 s (bands at 238 k-points) to 88 s (bands at 320 k-points) on 16 vCPUs (Intel Xeon), summing to 5.0 min.", "BoltzTraP2, band interpolation and Boltzmann transport, 3 runs (15 atoms, 4 bands): from 3 s (50 irreducible k-points) to 3 s (238 irreducible k-points) on 4 vCPUs (AMD EPYC), summing to 9 s.", "Together these used 81 vCPU-minutes."]}}